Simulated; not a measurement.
{"formula": "HgCdS2", "space_group": "P-4m2", "property": "relaxed structure and formation energy", "method": {"name": "r²SCAN+rVV10", "program": "dft", "known_error": "On compounds with a large volume per atom in our tests, it missed measured formation enthalpies by 0.06 eV per atom and volumes by 1.7% on average. Its competing phases and elements may have used any of our builds. Put on one zero, their energies agreed within 0.13 meV per atom in nine of ten, but about one magnetic run in fifty ended in another state."}, "notes": ["A learned potential took the relaxation's first steps, and DFT finished it. No distortion of lower symmetry was looked for, except any that an order of spins or orbitals brings, so the crystal may be unstable against one.", "The values with spin–orbit coupling rest on a further run, with no atom moved. All the others leave it out.", "The hull is built from a list of measured and predicted phases of these elements, in the same method. Most of those were relaxed by a learned potential and then loosely by DFT, which in a few left the potential's cell as it was.", "The formation energy is relative to solid Hg, hcp Cd and orthorhombic S₈.", "Our list of phases has no other structure of this formula, so none was compared.", "Without spin–orbit coupling, a narrow gap in r²SCAN+rVV10 of a compound of Sb, Te, Hg or Tl can be too wide as well as too narrow."], "caution": "Some of these results are doubtful; see the notes after them.", "structure": {"cell": {"a": 4.16, "c": 5.85}, "sites": [["Hg", "1a", 0, 0, 0], ["Cd", "1c", 0.5, 0.5, 0.5], ["S", "2g", 0, 0.5, 0.2533]], "relaxed_in": "r²SCAN+rVV10", "before_relaxation": {"source": "a calculated one from the Open Quantum Materials Database", "space_group": "P-4m2", "cell": {"a": 4.214, "c": 5.951}, "sites": [["Hg", "1a", 0, 0, 0], ["Cd", "1c", 0.5, 0.5, 0.5], ["S", "2g", 0, 0.5, 0.2537]]}}, "values": {"formation_energy_eV_per_atom": -0.488, "energy_above_hull_meV_per_atom": 26, "cohesive_energy_eV_per_atom": 2.54, "band_gap_eV": 0.6, "gap_is_direct": true, "least_direct_gap_eV": 0.6, "density_g_per_cm3": 6.19, "volume_Å3_per_atom": 25.31, "magnetic_order": "none", "formation_energy_with_spin_orbit_eV_per_atom": -0.493, "band_gap_with_spin_orbit_eV": 0.58, "least_direct_gap_with_spin_orbit_eV": 0.58, "dimensions_of_bonding": 3, "is_polar": false, "nearest_neighbours_Å": {"Cd–S": 2.53, "Hg–S": 2.55}, "neighbours": {"Hg": "4 S at 2.55 Å [HgS₄ tetrahedron]", "Cd": "4 S at 2.53 Å [CdS₄ tetrahedron]", "S": "2 Cd at 2.53 Å and 2 Hg at 2.55 Å"}, "lowest_mixture_of_other_formulas": [{"formula": "CdS", "space_group": "P6_3mc", "share_of_atoms": 0.5, "formation_energy_eV_per_atom": -0.786, "structure_is_from": "the Materials Project"}, {"formula": "HgS", "space_group": "P3_221", "share_of_atoms": 0.5, "formation_energy_eV_per_atom": -0.242, "structure_is_from": "the Materials Project"}], "energy_above_that_mixture_meV_per_atom": 26}, "notes_on_the_results": {"notes": ["With a gap as narrow as this crystal's, r²SCAN+rVV10 can put the wrong valley lowest, as it does in Ge.", "Through its 4 S, Hg shares corners with 4 Hg (Hg–S–Hg 109°) and 8 Cd. Through its 4 S, Cd shares corners with 8 Hg and 4 Cd (Cd–S–Cd 110°).", "The relaxed crystal is itself among the listed phases, one built by analogy.", "No moments survive from a start with parallel spins.", "The band gap is direct, at Γ."]}, "run_times": {"relaxation_and_ground_state": ["The learned potential PET-MAD, first guess at the structure, which DFT may not use (4 atoms): 12 s on 4 vCPUs (Intel Xeon).", "r²SCAN+rVV10 single point, 4 runs (4 atoms): from 6 s (108 k-points) to 13 s (96 k-points, spin-polarised) on 4 vCPUs, summing to 36 s.", "r²SCAN+rVV10 relaxation (4 atoms, 245 k-points, 5 steps): 9 s on 4 vCPUs (AMD EPYC).", "r²SCAN+rVV10 single point with band energies, 2 runs (4 atoms, 216 k-points): 6 s (bands at 3 k-points) and 12 s (bands at 138 k-points) on 4 vCPUs.", "r²SCAN+rVV10+SOC single point with band energies (4 atoms, 108 k-points, bands at 9 k-points): 11 s on 4 vCPUs (AMD EPYC).", "Together these used 5.7 vCPU-minutes."]}}